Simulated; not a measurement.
{"formula": "Np2ClF6", "space_group": "Immm", "property": "optical response and colour of a metal", "method": {"name": "r²SCAN+U (U = 1 eV on Np)", "program": "dft", "known_error": "In our tests on 21 metals, its reflectance near 633 nm missed the measured one by 4 percentage points in the median, but by 19 to 28 in copper, TiN and AuAl₂, and in an earlier test by 38 in VN."}, "notes": ["The spectrum is that of independent particles, without local fields or spin–orbit coupling. The free electrons' damping isn't calculated, but taken as 0.1 eV. The transitions between bands are smeared by 0.1 eV, and their lifetimes, which would smooth peaks and dips, are left out.", "A reflectance is a flat surface's at normal incidence, and the colour is that of its mirror reflection in daylight. They and ε are means over polarisations. The film is free-standing and has that mean ε, and the sunlight is AM1.5G. The sphere is far smaller than the wavelength, and a value for a range is a mean over photon energy.", "The lowest plasmon is taken as the first energy at which ε₁ rises through zero with an ε₂ under 2, or under 5 if that zero is sharp. The strongest peak of energy loss can lie far higher.", "The remaining notes are on the crystal's structure and ground state.", "The ground state's moments on neptunium are the spins alone, without the orbital moments that spin–orbit coupling brings. The real moments on neptunium, and their order, may be quite different, or they may vanish.", "An order of f orbitals can distort a crystal far more here than it really does.", "r²SCAN+U can choose the wrong magnetic order, or give one to a crystal that really has none."], "caution": "The crystal's structure or ground state is in some doubt; see the notes after the results.", "structure": {"cell": {"a": 4.139, "b": 7.242, "c": 9.356}, "sites": [["Np", "4i", 0, 0, 0.2924], ["Cl", "2a", 0, 0, 0], ["F", "4h", 0, 0.1689, 0.5], ["F", "8l", 0, 0.3323, 0.2144]], "relaxed_in": "r²SCAN+U (U = 1 eV on Np)", "starting_structure": "a calculated one from the Alexandria database"}, "values": {"unscreened_plasma_energy_of_free_electrons_eV": 0.53, "least_unscreened_plasma_energy_over_polarisations_eV": 0.15, "polarisation_of_plasmon_and_onset": "along c", "lowest_plasmon_eV": 0.84, "interband_onset_eV": null, "width_of_clear_window_above_plasmon_eV": 3.24, "reflectance_percent": {"450 nm": 8, "550 nm": 8, "633 nm": 7, "650 nm": 7}, "permittivity_at_633_nm": {"ε1": 3.0, "ε2": 0.06}, "interband_ε2": {"0.5 eV": 0.02, "0.75 eV": 0.05, "1 eV": 0.12, "1.25 eV": 0.27, "1.5 eV": 0.02, "2 eV": 0.05, "3 eV": 0.16, "5 eV": 0.76}, "colour_CIELAB": {"L*": 33, "a*": -1, "b*": -1, "C*": 1}, "sunlight_absorbed_by_an_opaque_piece_percent": 91, "daylight_through_a_10_nm_film_percent": 97, "width_of_hyperbolic_range_eV": 0.51, "absorption_of_a_small_sphere_in_water_um2_per_um3": {"400 to 700 nm": 0.75, "700 to 1350 nm": 0.49}, "mean_interband_ε2_from_800_to_2500_nm": 0.1}, "ground_state": {"method": "r²SCAN+U", "program": "dft", "energy_above_hull_meV_per_atom": 48, "magnetic_order": "ferromagnetic", "kind_of_order_is_decided_in_this_method": false}, "notes_on_the_results": {"notes": ["The free electrons' plasma energy is 0.53 eV (0.2 along a, 0.2 along b and 0.9 along c). The plasmon is given for light polarised along c, where the crystal conducts best. With the transitions between bands, the lowest plasmon lies at 0.84 eV, where that polarisation's ε₁ rises through zero and ε₂, with the free electrons' part, is 0.22. By axis, the lowest plasmons are: none under 8 eV along a, 0.33 eV along b and 0.84 eV along c.", "Up to 8 eV, the mean ε₂ of the transitions between bands has 5 peaks, of which the lowest in energy and the most prominent are 0.27 at 1.2 eV, 0.74 at 4.3 eV, 1.1 at 5.2 eV and 2.4 at 7.0 eV. For light polarised along c, the ε₂ of the transitions between bands is already over 1 at 0.3 eV, the lowest energy that is looked at, so no onset is given. But it falls under 1 higher up. Counting only energies below 5 eV, it stays there longest from 0.40 eV, and that stretch ends at 4.08 eV. It stays under 1 from the plasmon up to 4.08 eV, which is a clear window of 3.24 eV.", "Between 0.5 and 5 eV, a small sphere of it in water absorbs with its most prominent peak at 0.61 eV, where its cross-section for each volume is 58 μm² per μm³ and ε is −3.5 + 0.37i for the polarisation that absorbs most. The sphere's plasmon needs ε₁ near −3.5 and a small ε₂.", "From 0.3 eV, the lowest energy that is looked at, to 0.81 eV the crystal is hyperbolic: ε₁ is negative for one polarisation and positive for another, and in both larger in size than ε₂. The loss matters least at 0.51 eV, where ε is 2.7 + 0.02i along a, 1.9 + 0.04i along b and −7.1 + 0.60i along c. Its upper end is set by the negative ε₁, and just beyond it ε is −0.18 + 0.23i along c.", "These are the figures of the magnetic order that is given, and can change much with that order. The plasma energy and colour can be far off if the moments are false. Correlation, which makes the electrons of a narrow f band heavier, is left out, so the real plasma energies are probably lower. Its magnetic order, with its orbitals, has less symmetry than the structure, and so adds to any difference between polarisations. Domains, or warmth, would average that part out. r²SCAN+U misplaces the f levels of Np, so the transitions from or to them are unreliable.", "The remaining notes are on the crystal's structure and ground state.", "The magnetic order is undecided, since the lowest states are too close to rank with confidence.", "An order of the f orbitals strains the crystal by up to 2.1% and shifts atoms by up to 0.04 Å, which is averaged out in the structure that is given.", "The crystal comes out as a metal with its U, which suits insulators: a U favours moments, and an order of charges or orbitals that would open a gap can be missed."]}, "run_times": {"this_property": ["r²SCAN+U single point with independent-particle optics (9 atoms, 768 k-points, 67 empty bands, k·p interpolation between the k-points, spin-polarised): 38 min on 16 vCPUs (Intel Xeon)."]}}